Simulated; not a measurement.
{"material": "amorphous SiO₂/largely crystalline HfO₂ with an oxide layer of 75% Pa and 25% Eu", "family": "dipole layers between amorphous silica and largely crystalline hafnia", "design": {"dopant": "Pa", "codopant": "Eu", "share": 25}, "added_cations_1e14_per_cm2": {"Eu": 1.81, "Pa": 5.44}, "method": "Learned potentials made this structure. NEP89 quenched the two films, and PET-MAD relaxed them, and then, with every mass set to 25 u, melted the middle of the stack at 5000 K, held it at 3200 K for 4.5 ps, cooled it to 1400 K in 9 ps and then to 100 K, and relaxed it. r²SCAN in VASP at 420 eV (PAW, Γ point, dipole correction) then relaxed it for up to 12 steps, towards 0.12 eV/Å. Atoms tagged 0 stayed where the potentials put them, and those tagged 2 moved as one body. A threshold shift is the vacuum step of a blank, which is the same stack with a layer of HfO₂, less this stack's. The learned potential is poor for open 4f shells, so it melted Y in place of Eu, and only the DFT relaxation tells the two apart. There Eu is trivalent, with its 4f electrons held in the core, so their levels are left out of the gap. Our DFT code has no PAW file of Eu, Gd or Yb with 4f in the core, so VASP calculated these cells. The undoped ones are our DFT code's.", "check_against_measurements": "This method missed its check: for six elements, differences between mean shifts were 0.32 V off, where 0.25 was allowed and predicting no change gives 0.44. That supports a large change's direction, and not its size. The other quantities are unchecked. No measured shift was compared for Eu. No measured shift was compared for Pa.", "limits": "There is no silicon channel, gate metal or fixed charge, and the layer was put at the interface by hand. The potentials have no explicit long-range electrostatics. PET-MAD's energies favour large dipoles more than r²SCAN's do, so it probably exaggerates differences between layers. The slab's free faces can set its gap. The melt's height is fixed by an assumed volume for each oxide, which the added thickness mostly repeats.", "note": "This is one small glass. Its step scatters from glass to glass by 0.6 to 1.2 V, depending on the layer, so only the mean of many is a prediction. A state's shares are of its weight inside VASP's PAW spheres, and another division would give other shares.", "zero_of_the_shifts": "The blank only adds HfO₂ to HfO₂, which should shift nothing, yet its vacuum step lies 0.26 ± 0.05 V from that of the stack with no layer, for an unknown cause. So the zero of these shifts is unsure by about that much, and those from the blank were mostly more negative than the measured ones.", "threshold_shift_of_all_cells_V": {"mean": -0.34, "standard_error": 0.055, "cells": 128, "mean_from_the_stack_with_no_layer": -0.075}, "r2SCAN": {"vacuum_step_hafnia_less_silica_eV": -1.108, "slab_gap_eV": 2.457, "highest_filled_state_shares": {"O": 0.91, "Si": 0.0, "Hf": 0.04, "Pa": 0.04, "Eu": 0.0}, "lowest_empty_state_shares": {"O": 0.02, "Si": 0.0, "Hf": 0.0, "Pa": 0.98, "Eu": 0.0}, "threshold_shift_V": -0.436, "largest_force_left_eV_per_angstrom": 0.095, "dopants": {"Eu": {"effective_coordination_number": 5.14, "oxygen_bond_angstrom": 2.312, "share_of_its_oxygens_on_Si": 0.3, "share_of_its_oxygens_on_Hf": 0.4}, "Pa": {"effective_coordination_number": 5.42, "oxygen_bond_angstrom": 2.17, "share_of_its_oxygens_on_Si": 0.45, "share_of_its_oxygens_on_Hf": 0.45}}, "Si_O_Si_bridges": 39, "oxygens_on_one_Si": 18, "O_O_bonds": 0}, "structure_from_the_learned_potentials": {"cell_angstrom": [10.5, 10.5, 30.0], "elements": "O Si Si Si O O O Si O O O O O O O Si O O Si Si O O Si O O Si O O Si O Si O Si O Si O O O Si O O O O O Si Si O O O Si O O O O Si O O Si O O O O O Si O Si O Si Si Si O O O O O Hf O Hf O O Hf Hf Hf Hf Hf O O O Hf O O O O Hf O Hf O O O O O O O O O O O O O Hf O Hf Hf O Hf Hf O O O O Hf Hf O O O Hf O O Hf O Hf Hf Hf O O O Hf O O O O Hf O O O O Pa Eu Pa O Pa O O O Eu O O O O Pa O Pa O O Pa O O O O O", "tags": "11101010011010101100010010001110100001111110111101101010100001010011101011112111111121212122222122121222122212212221111121112221112222112212212111111111111111111111111111", "positions_angstrom": [[3.196, 3.72, 13.502], [5.969, 9.891, 10.182], [10.042, 8.3, 12.533], [6.634, 8.382, 7.584], [1.255, 10.074, 14.776], [3.826, 2.789, 8.899], [6.863, 9.825, 11.576], [9.465, 2.589, 8.352], [0.504, 2.255, 7.888], [7.408, 0.133, 14.008], [6.272, 8.217, 14.216], [0.215, 10.23, 7.846], [4.712, 8.954, 10.613], [9.564, 5.928, 6.165], [5.618, 0.931, 9.849], [0.152, 10.073, 6.21], [3.397, 1.31, 11.085], [8.093, 6.399, 9.932], [8.408, 1.641, 5.915], [4.251, 2.934, 7.36], [5.741, 6.997, 7.586], [3.358, 1.438, 15.183], [5.97, 5.375, 7.507], [7.142, 5.053, 6.443], [5.884, 6.1, 11.349], [5.689, 0.572, 6.177], [8.088, 7.968, 7.041], [10.138, 7.206, 8.475], [1.844, 1.72, 11.228], [1.268, 5.484, 12.371], [6.955, 5.355, 10.368], [8.391, 1.663, 7.55], [4.512, 2.095, 10.229], [6.766, 9.087, 9.026], [2.854, 0.858, 6.223], [1.548, 0.157, 5.551], [4.211, 0.313, 5.507], [1.123, 0.834, 10.061], [9.691, 6.636, 9.907], [5.538, 5.399, 17.402], [7.57, 4.123, 11.248], [8.046, 1.669, 12.089], [10.483, 5.245, 10.148], [4.683, 4.481, 7.06], [7.987, 0.115, 12.508], [2.015, 8.89, 14.025], [3.538, 9.099, 13.408], [9.191, 2.409, 9.915], [3.076, 2.492, 6.298], [2.44, 4.724, 17.304], [9.951, 7.724, 11.034], [6.43, 4.784, 8.943], [7.843, 9.045, 16.022], [9.149, 4.119, 7.956], [6.697, 9.586, 15.021], [2.651, 0.53, 7.833], [9.357, 9.798, 12.47], [9.586, 7.378, 6.942], [9.504, 0.503, 5.517], [8.792, 3.213, 5.516], [6.974, 1.133, 5.326], [5.103, 3.2, 11.246], [6.045, 9.573, 6.672], [4.862, 1.416, 15.722], [5.433, 1.809, 7.214], [8.686, 4.574, 6.462], [1.291, 1.439, 12.683], [8.683, 2.944, 11.349], [0.622, 4.415, 11.38], [1.196, 0.878, 8.467], [9.927, 3.59, 12.143], [10.424, 8.464, 6.044], [8.406, 2.645, 21.016], [10.02, 2.586, 19.103], [1.435, 2.649, 20.97], [8.553, 6.588, 19.197], [10.173, 1.234, 22.858], [3.224, 3.928, 20.571], [4.924, 7.821, 20.913], [8.515, 5.252, 20.895], [4.895, 1.26, 19.36], [10.21, 3.974, 20.596], [10.075, 9.293, 20.511], [6.632, 9.142, 20.51], [6.673, 5.013, 24.247], [10.26, 7.825, 19.118], [4.924, 8.965, 24.611], [4.865, 2.595, 21.056], [4.924, 7.597, 23.141], [5.455, 10.402, 15.625], [3.168, 3.762, 22.661], [6.673, 6.48, 22.852], [10.176, 3.762, 22.664], [10.172, 5.011, 24.25], [3.171, 1.233, 22.856], [8.264, 1.324, 19.34], [4.92, 3.715, 24.612], [1.425, 8.961, 24.613], [3.139, 5.156, 18.734], [10.172, 6.481, 22.856], [4.88, 10.331, 20.838], [1.425, 3.714, 24.624], [1.422, 0.904, 24.673], [8.423, 0.908, 24.672], [10.257, 5.258, 18.995], [8.419, 6.159, 24.67], [6.68, 3.76, 22.664], [4.924, 0.906, 24.665], [6.69, 7.57, 18.995], [4.923, 2.346, 23.14], [6.68, 9.01, 22.658], [10.078, 4.8, 16.937], [1.422, 7.596, 23.138], [1.422, 6.158, 24.671], [8.423, 7.598, 23.139], [1.422, 6.628, 19.331], [4.006, 6.235, 13.28], [5.714, 2.597, 14.941], [6.534, 2.62, 19.2], [1.486, 7.882, 21.0], [10.173, 10.258, 24.244], [3.175, 9.202, 20.484], [6.469, 5.284, 14.165], [6.607, 0.04, 19.008], [3.174, 6.482, 22.856], [6.675, 10.261, 24.243], [10.175, 9.01, 22.657], [3.252, 0.043, 18.871], [6.855, 4.064, 20.592], [8.404, 7.887, 20.924], [1.422, 2.349, 23.147], [8.425, 2.35, 23.145], [3.172, 10.258, 24.243], [8.428, 3.716, 24.622], [3.267, 2.593, 19.103], [3.2, 7.717, 18.992], [3.172, 5.01, 24.248], [6.676, 1.232, 22.853], [8.367, 10.4, 20.846], [4.924, 6.158, 24.674], [8.426, 8.964, 24.614], [4.916, 6.54, 19.02], [3.172, 9.01, 22.656], [9.061, 6.552, 17.091], [5.071, 5.118, 20.416], [9.878, 1.667, 14.935], [5.201, 4.129, 13.195], [7.976, 6.787, 15.17], [1.325, 1.785, 14.814], [8.051, 1.814, 17.243], [6.673, 3.618, 17.016], [3.333, 4.696, 15.985], [9.75, 10.492, 18.716], [1.323, 10.367, 20.517], [9.359, 0.189, 16.456], [5.02, 1.889, 17.266], [1.384, 6.006, 17.199], [1.666, 3.303, 10.846], [8.31, 4.426, 15.976], [2.108, 5.547, 14.313], [1.394, 3.478, 17.406], [4.956, 7.891, 12.442], [9.366, 7.391, 13.682], [7.625, 4.766, 18.698], [1.405, 1.401, 18.873], [0.465, 4.472, 15.123], [1.521, 5.168, 20.748], [1.139, 8.48, 12.724], [0.966, 0.865, 16.934], [2.102, 7.574, 14.974]]}, "structure_after_r2SCAN": {"cell_angstrom": [10.5, 10.5, 30.0], "elements": "O Si Si Si O O O Si O O O O O O O Si O O Si Si O O Si O O Si O O Si O Si O Si O Si O O O Si O O O O O Si Si O O O Si O O O O Si O O Si O O O O O Si O Si O Si Si Si O O O O O Hf O Hf O O Hf Hf Hf Hf Hf O O O Hf O O O O Hf O Hf O O O O O O O O O O O O O Hf O Hf Hf O Hf Hf O O O O Hf Hf O O O Hf O O Hf O Hf Hf Hf O O O Hf O O O O Hf O O O O Pa Eu Pa O Pa O O O Eu O O O O Pa O Pa O O Pa O O O O O", "tags": "11101010011010101100010010001110100001111110111101101010100001010011101011112111111121212122222122121222122212212221111121112221112222112212212111111111111111111111111111", "positions_angstrom": [[3.426, 3.65, 13.607], [6.014, 9.88, 10.216], [10.116, 8.347, 12.511], [6.634, 8.382, 7.584], [1.491, 10.018, 14.825], [3.826, 2.789, 8.899], [6.948, 9.848, 11.583], [9.465, 2.589, 8.352], [0.504, 2.255, 7.888], [7.548, 0.066, 14.036], [6.387, 8.177, 14.215], [0.215, 10.23, 7.846], [4.805, 8.906, 10.715], [9.564, 5.928, 6.165], [5.62, 0.898, 9.844], [0.152, 10.073, 6.21], [3.418, 1.292, 11.079], [8.178, 6.328, 9.963], [8.408, 1.641, 5.915], [4.251, 2.934, 7.36], [5.741, 6.997, 7.586], [3.537, 1.416, 15.363], [5.97, 5.375, 7.507], [7.142, 5.053, 6.443], [5.952, 6.047, 11.356], [5.689, 0.572, 6.177], [8.088, 7.968, 7.041], [10.138, 7.206, 8.475], [1.866, 1.699, 11.251], [1.392, 5.394, 12.524], [7.011, 5.311, 10.357], [8.391, 1.663, 7.55], [4.529, 2.078, 10.221], [6.766, 9.087, 9.026], [2.854, 0.858, 6.223], [1.548, 0.157, 5.551], [4.211, 0.313, 5.507], [1.133, 0.838, 10.068], [9.766, 6.64, 9.924], [5.866, 5.366, 17.506], [7.585, 4.076, 11.256], [8.105, 1.689, 12.153], [10.626, 5.302, 10.215], [4.683, 4.481, 7.06], [8.075, 0.12, 12.521], [2.118, 8.803, 14.004], [3.652, 8.949, 13.394], [9.211, 2.405, 9.922], [3.076, 2.492, 6.298], [2.718, 4.646, 17.438], [9.998, 7.762, 11.02], [6.43, 4.784, 8.943], [7.952, 8.951, 16.072], [9.149, 4.119, 7.956], [6.842, 9.518, 15.049], [2.651, 0.53, 7.833], [9.464, 9.852, 12.412], [9.586, 7.378, 6.942], [9.504, 0.503, 5.517], [8.792, 3.213, 5.516], [6.974, 1.133, 5.326], [5.156, 3.159, 11.249], [6.045, 9.573, 6.672], [5.069, 1.381, 15.813], [5.433, 1.809, 7.214], [8.686, 4.574, 6.462], [1.383, 1.431, 12.74], [8.739, 2.936, 11.365], [0.705, 4.428, 11.448], [1.196, 0.878, 8.467], [9.957, 3.629, 12.153], [10.424, 8.464, 6.044], [8.689, 2.574, 21.115], [10.309, 2.517, 19.234], [1.74, 2.577, 21.046], [8.85, 6.512, 19.311], [10.481, 1.16, 22.943], [3.532, 3.839, 20.666], [5.224, 7.745, 21.011], [8.812, 5.18, 20.989], [5.198, 1.175, 19.467], [10.519, 3.907, 20.697], [10.381, 9.206, 20.623], [6.936, 9.063, 20.616], [6.981, 4.939, 24.331], [10.553, 7.748, 19.222], [5.232, 8.891, 24.696], [5.172, 2.518, 21.147], [5.232, 7.523, 23.225], [5.605, 10.346, 15.648], [3.476, 3.689, 22.746], [6.98, 6.407, 22.937], [10.484, 3.688, 22.748], [10.48, 4.938, 24.334], [3.478, 1.16, 22.94], [8.569, 1.253, 19.472], [5.228, 3.642, 24.696], [1.733, 8.888, 24.697], [3.441, 5.091, 18.846], [10.48, 6.408, 22.941], [5.189, 10.246, 20.928], [1.733, 3.641, 24.708], [1.73, 0.83, 24.758], [8.73, 0.834, 24.757], [10.545, 5.202, 19.107], [8.727, 6.086, 24.755], [6.988, 3.686, 22.748], [5.232, 0.832, 24.75], [6.998, 7.484, 19.126], [5.231, 2.273, 23.224], [6.988, 8.936, 22.742], [10.361, 4.716, 17.077], [1.73, 7.522, 23.223], [1.729, 6.084, 24.755], [8.731, 7.525, 23.223], [1.717, 6.558, 19.44], [4.241, 6.107, 13.376], [5.91, 2.562, 15.015], [6.826, 2.553, 19.286], [1.787, 7.798, 21.093], [10.481, 10.185, 24.328], [3.482, 9.121, 20.58], [6.724, 5.187, 14.139], [6.918, -0.024, 19.129], [3.482, 6.408, 22.941], [6.983, 10.188, 24.327], [10.483, 8.937, 22.741], [3.558, -0.026, 18.992], [7.161, 3.989, 20.696], [8.718, 7.811, 21.026], [1.73, 2.275, 23.232], [8.733, 2.277, 23.23], [3.48, 10.184, 24.327], [8.736, 3.642, 24.707], [3.568, 2.502, 19.206], [3.497, 7.635, 19.097], [3.48, 4.937, 24.332], [6.984, 1.159, 22.938], [8.675, 10.317, 20.946], [5.232, 6.085, 24.758], [8.734, 8.891, 24.698], [5.214, 6.467, 19.122], [3.48, 8.936, 22.74], [9.358, 6.466, 17.183], [5.379, 5.029, 20.495], [10.063, 1.521, 15.028], [5.428, 4.031, 13.218], [8.149, 6.679, 15.256], [1.507, 1.712, 14.888], [8.364, 1.732, 17.397], [6.966, 3.522, 17.16], [3.584, 4.595, 16.1], [10.098, 10.444, 18.868], [1.634, 10.275, 20.602], [9.603, 0.036, 16.58], [5.339, 1.8, 17.363], [1.66, 5.928, 17.286], [1.694, 3.285, 10.874], [8.583, 4.309, 16.11], [2.358, 5.416, 14.425], [1.656, 3.429, 17.634], [5.1, 7.785, 12.478], [9.406, 7.471, 13.663], [7.935, 4.672, 18.796], [1.698, 1.314, 18.978], [0.772, 4.281, 15.27], [1.826, 5.087, 20.831], [1.21, 8.521, 12.695], [1.228, 0.867, 17.006], [2.142, 7.456, 14.912]]}, "run_times": ["melt and quench of 2 cells with the learned potential PET-MAD, 64 runs (170 atoms): 2,748 to 5,863 s each on 4 vCPUs (AMD EPYC, Intel Xeon).", "r²SCAN relaxation in VASP, 128 runs (170 atoms): 1,240 to 6,112 s each on 16 vCPUs (AMD EPYC, Intel Xeon).", "HSE06 single point in VASP, 4 runs (170 atoms): 1,778 to 3,280 s each on 16 vCPUs (AMD EPYC)."]}